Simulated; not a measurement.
{"series": "Capture at the levels of Sc_Hf–Sr_Hf in monoclinic HfO₂", "what_changes": "the charge", "about": "These values are gathered from the members' own records, and the series may have further members that aren't given here. A pair of members is compared in the methods that have both. The methods disagree on it if two put it in opposite orders, each by more than any stated margin, and it's otherwise too close to tell if one is within that margin. Signs are counted likewise. A percentage is null where the mean size is within the margin. Agreement between methods doesn't show that they're right.", "quantities": [{"quantity": "the level above the valence band, in eV", "methods_and_checks": ["DFT, in supercells of 120 to 224 sites, with the screened hybrid HSE06, r²SCAN with 1/ε∞ of exact exchange (DD-r²SCAN), the middle-range hybrid HISS and plain r²SCAN. Each has its own band edges and its own curves, along the line between the two charges' minima. A small v is a vacancy. HSE06's levels passed their lab check, missing 55 measured ones, mostly in Si, Ge and GaN, by 0.13 eV on average (10% of the gap), while HISS's and r²SCAN's failed it. HSE06's differences within a host missed by 0.14 eV, nearly their own mean size, its only three in oxides were about 0.4 eV too shallow, and no gate oxide or silicon nitride was checked."], "members": [{"member": "(0/-1)", "note": "Its own record has further notes.", "HSE06": 0.98, "DD-r²SCAN": 1.38, "HISS": 1.44, "r²SCAN": 0.25}, {"member": "(-1/-2)", "note": "-2 is never the stable charge. Its own record has further notes.", "HSE06": 1.73, "DD-r²SCAN": 2.01, "HISS": 2.31}, {"member": "(-2/-3)", "note": "-2 is never the stable charge. Its own record has further notes.", "HSE06": 1.71, "DD-r²SCAN": 2.17, "HISS": 2.21, "r²SCAN": 1.02}]}, {"quantity": "the mean of the two charges' relaxation energies, in eV", "methods_and_checks": ["DFT, in supercells of 120 to 224 sites, with the screened hybrid HSE06, r²SCAN with 1/ε∞ of exact exchange (DD-r²SCAN), the middle-range hybrid HISS and plain r²SCAN. Each has its own band edges and its own curves, along the line between the two charges' minima. A small v is a vacancy. These missed their lab check: 20 in HSE06, mostly in GaN, were too large by 0.17 eV on average (53% of their mean), as an offset and not a factor, though changes within a host were good to 28%."], "members": [{"member": "(0/-1)", "note": "Its own record has further notes. HSE06's, DD-r²SCAN's and r²SCAN's rest on an extended curve.", "HSE06": 1.38, "DD-r²SCAN": 1.45, "HISS": 1.55}, {"member": "(-1/-2)", "note": "-2 is never the stable charge. Its own record has further notes. In r²SCAN the relaxation energy of Sc_Hf–Sr_Hf(-1) is from a calculated point that the curves leave out, where the carrier has partly spread.", "HSE06": 3.24, "DD-r²SCAN": 3.38, "HISS": 3.8}, {"member": "(-2/-3)", "note": "-2 is never the stable charge. Its own record has further notes. r²SCAN's rests on an extended curve.", "HSE06": 1.46, "DD-r²SCAN": 1.52, "HISS": 1.6, "r²SCAN": 1.19}]}, {"quantity": "the classical barrier to capturing an electron, in eV, where the level is in the gap and the curves give one under 2.5", "methods_and_checks": ["DFT, in supercells of 120 to 224 sites, with the screened hybrid HSE06, r²SCAN with 1/ε∞ of exact exchange (DD-r²SCAN), the middle-range hybrid HISS and plain r²SCAN. Each has its own band edges and its own curves, along the line between the two charges' minima. A small v is a vacancy. These missed their lab check: half of 16 in HSE06 were 0.12 to 2.3 eV where the measured activation energy is under 0.09, so a high one doesn't show that the real capture is slow."], "members": [{"member": "(0/-1)", "note": "Its own record has further notes."}, {"member": "(-1/-2)", "note": "-2 is never the stable charge. Its own record has further notes. DD-r²SCAN's rests on an extended curve.", "HSE06": 0.0, "DD-r²SCAN": 0.01, "HISS": 0.01, "r²SCAN": 0.0}, {"member": "(-2/-3)", "note": "-2 is never the stable charge. Its own record has further notes."}]}, {"quantity": "the classical barrier to capturing a hole, in eV, where the level is in the gap and the curves give one under 2.5", "methods_and_checks": ["DFT, in supercells of 120 to 224 sites, with the screened hybrid HSE06, r²SCAN with 1/ε∞ of exact exchange (DD-r²SCAN), the middle-range hybrid HISS and plain r²SCAN. Each has its own band edges and its own curves, along the line between the two charges' minima. A small v is a vacancy. These missed their lab check: half of 16 in HSE06 were 0.12 to 2.3 eV where the measured activation energy is under 0.09, so a high one doesn't show that the real capture is slow."], "members": [{"member": "(0/-1)", "note": "Its own record has further notes. HSE06's, DD-r²SCAN's and r²SCAN's rest on an extended curve.", "HSE06": 0.02, "DD-r²SCAN": 0.0, "HISS": 0.0, "r²SCAN": 0.09}, {"member": "(-1/-2)", "note": "-2 is never the stable charge. Its own record has further notes.", "DD-r²SCAN": 0.06, "HISS": 0.09}, {"member": "(-2/-3)", "note": "-2 is never the stable charge. Its own record has further notes. HSE06's, DD-r²SCAN's, HISS's and r²SCAN's rest on an extended curve.", "HSE06": 0.05, "r²SCAN": 0.0}]}]}